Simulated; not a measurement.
{"formula": "GaAl4Sb5", "space_group": "Imm2", "property": "point defect", "of": {"defect": "interstitial Al"}, "method": {"name": "r²SCAN+rVV10 supercell at one k-point, searched from several starting structures in PBEsol, corrected for its size, and set against HSE06's band edges", "program": "VASP 6.6.1, with our DFT code for the band edges and the permittivity, and pydefect 0.10.1 for the correction", "known_error": "This sort of defect wasn't checked systematically, but donors' levels deeper than 0.1 eV were 0.4 eV from measured ones on average, and anion vacancies' 0.6 eV; formation energies were 0.5 eV off for Schottky and Frenkel pairs, nearly all in halides, and a like calculation of neutral oxygen vacancies was 0.8 eV off."}, "notes": ["Charges from +3 to +1 were calculated, in a supercell of 50 atoms whose images lie 10.7 Å apart. There, at one mean-value k-point, away from Γ, VASP relaxed 17 defect structures with PBEsol, and then, with r²SCAN+rVV10, the best at each charge that the defect held. A relaxation stops, often at its first step in the second functional, once it is predicted to gain under 4 meV more in the first or 8 meV in the second, and that gain is counted. One that runs out of steps may have up to 50 meV left. The size correction (after Kumagai and Oba) uses a static permittivity of 12.2 to 12.3 by axis.", "The remaining notes are on the crystal's structure and ground state.", "The gap in r²SCAN+rVV10 is typically 20 to 30% too narrow, by our tests.", "With spin–orbit coupling a gap in r²SCAN+rVV10 is usually too narrow, so it needn't be nearer the real one than the gap without."], "caution": "Some of these results are doubtful; see the notes after them.", "structure": {"cell": {"a": 4.35, "b": 21.729, "c": 6.142}, "sites": [["Ga", "2a", 0, 0, 0], ["Al", "4d", 0, 0.1996, 0.0005], ["Al", "4d", 0, 0.4004, 0.0001], ["Sb", "2b", 0, 0.5, 0.7476], ["Sb", "4d", 0, 0.0994, 0.7503], ["Sb", "4d", 0, 0.2999, 0.7506]], "relaxed_in": "r²SCAN+rVV10", "starting_structure": "a calculated one from the Materials Project"}, "values": {"host_band_gap_eV": 1.6, "stable_charges": [1, 0], "further_charges_may_be_stable": true, "transition_levels": [{"charges": "+1/0", "above_valence_band_eV": 1.58, "below_conduction_band_eV": 0.02, "kind": "shallow donor"}], "formation_energy_with_fermi_level_at_valence_band_top_eV": {"+2": 1.74, "+1": 0.86, "0": 2.44}, "formation_energy_with_fermi_level_in_mid_gap_eV": 1.66, "growth_for_these_energies": {"favours_the_defect": "most", "chemical_potentials_from_elements_at_0_K_eV": {"Al": -0.06}, "in_equilibrium_with": ["elemental Ga", "solid AlSb from the Materials Project"]}, "opposite_growth": {"chemical_potentials_from_elements_at_0_K_eV": {"Al": -0.47}, "in_equilibrium_with": ["elemental Sb", "solid GaSb from the Materials Project"], "adds_to_formation_energy_eV": 0.41}}, "ground_state": {"method": "r²SCAN+rVV10", "program": "our DFT code", "energy_above_hull_meV_per_atom": 1, "magnetic_order": "none"}, "notes_on_the_results": {"notes": ["Aligned by the mean electrostatic potential, HSE06's valence-band top lies 0.19 eV below r²SCAN+rVV10's, and its conduction-band bottom 0.15 eV above r²SCAN+rVV10's, whose gap is 1.26 eV with the supercell's settings. These values leave out spin–orbit coupling, which narrows the ground state's gap by 0.22 eV. Unless it is said below, a deep level stays put while those edges move, so its depth changes by that edge's shift.", "The level (+1/0) is shallow: no supercell had that charge, and a hydrogen-like model with a calculated band mass of 0.19 free-electron masses binds it by roughly 0.018 eV.", "At a charge of +1, it has 4 Sb at 2.64 to 2.73 Å and 1 Ga at 2.77 Å, and one Ga atom has moved 2.7 Å away from it.", "These energies put the crystal 1 meV per atom above its competing phases of other formulas, which is within the functional's error, so it is taken as level with them, which narrows the chemical potentials' range or fixes them. From its element at 0 K, whatever else that would form, it costs 0.06 eV less.", "No run was made at a charge of 0, so a deeper state there isn't ruled out. No run was made at a negative charge, since the search stops where PBEsol shows no level of the defect's own for more electrons, so such a state isn't ruled out. At charges of +3 and +1, six of the structures began with this Al exchanged with a nearby Ga, or sharing its site, or in a further void, between cations. Low-lying results were relaxed at neighbouring charges too. The promising ones were relaxed with r²SCAN+rVV10 too, and were to count only where they lay over 0.05 eV below the best other structure. In VASP's runs with r²SCAN+rVV10, those led to a lower structure than the rest of the search did, by 0.66 eV at +1. At +1 this Al has taken the place of one Ga, and lies 0.11 Å from that site. So the defect is there really Al on Ga's site, with an interstitial Ga 2.77 Å away. At +1 that Ga has 4 Al at 2.78 Å and 6 Sb at 3.11 Å. No barrier between the forms was calculated, so a higher one may persist, with other levels. With a shallow or a trapped carrier, the defect keeps the form that it has at the charge which binds that carrier. At +2 two structures with this Al as an ordinary interstitial are about equally low, so which of them the defect takes is uncertain. The distortions that might trap a carrier at +1 were sought only on the Al and the atoms nearest it, which needn't include the displaced Ga. Once this Al has the site of one Ga, and that atom lies about 4.8 Å away or more, the two are taken as separate defects, and aren't counted here. Those may together cost less.", "With the Fermi level at the valence-band top, the formation energy is 2.11 eV at a charge of +3. By these runs that charge is never stable, and in a larger cell the defect may not keep it.", "At a charge of +2, where it isn't stable, the last carriers may be the band's own, which only so small a cell holds near the defect. Only its likeliest places were calculated, so a lower one may have been missed. Only the nearest neighbours are listed, so longer bonds may be left out."]}, "run_times": {"this_property": ["Our DFT code, r²SCAN single point, 2 runs (10 atoms): 7 s (36 k-points) and 18 s (200 k-points) on 4 vCPUs (Intel Xeon).", "Our DFT code, r²SCAN single point with band energies, 4 runs (10 atoms): from 9 s (36 k-points, bands at 10 k-points) to 20 s (36 k-points, bands at 62 k-points) on 4 vCPUs, summing to 60 s.", "Our DFT code, HSE06 single point with band energies (10 atoms, 64 k-points, bands at 3 k-points): 2.0 min on 16 vCPUs (AMD EPYC).", "Our DFT code, r²SCAN DFPT Γ-point phonons, permittivity and Born charges with their ground state (10 atoms, 64 k-points, 432-point k-mesh for the density and further k-points of its own for the field's response): 2.0 min on 16 vCPUs (AMD EPYC).", "pydefect, finite-size charge corrections, 23 runs: 1 to 4 s each on 4 vCPUs, summing to 55 s.", "Its runs, timed or not, include those on the perfect crystal, and any on an element, but not those behind its hull of competing phases."]}}